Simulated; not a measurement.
{"what": "Modifying a surface, as before an etch: added N, on bare Mo(211)", "coverage": "2 N atoms in the cell, which is 2.1 per nm², or 1/4 for each (1×1) cell of the unreconstructed face", "series": "The coverage changes, through 1, 2, 4, 6, 8, 12 and 16 in the cell.", "method": "Plane-wave PAW DFT in our DFT code, with a smooth cutoff centred on 570 eV, a shifted 3×4 mesh, a dipole correction, and Gaussian smearing of 0.2 eV, extrapolated to zero. Slabs and gases were relaxed in r²SCAN+rVV10. RPBE and rev-vdW-DF2 are single points on the r²SCAN+rVV10 structures and lattice, and of those only rev-vdW-DF2 has dispersion. The cell keeps the untreated lattice, so a modified layer can be strained. Energies have no zero-point, thermal or spin–orbit terms, and none is a barrier. Each slab's energy had a search for lower electronic states, spin-polarised ones included. Each gas is the lowest of a few shapes, in each functional's own lowest spin, which needn't be the measured ground state.", "starting_surface": "Mo₆₄, over 96.8 Å². The slab was cut from the bulk crystal, with 8 atomic layers. The lowest 3 are held at the bulk's places.", "search": "Basin hopping with short anneals, on the learned potentials PET-MAD-XS and PET-MAD-S (1.6), which have no spin, tried 6,557 structures, with the added atoms on the surface, in its bonds and beneath it. The surface's own atoms could move, but none was added or lost. A structure didn't count if a molecule had come off, if two like added atoms had bonded, if one lay among the held atoms, or if it stood over 6 Å above the starting top. DFT calculated 8 of them and relaxed 8, with PET-MAD-S choosing the optimiser's steps. 8 others went uncalculated, for want of time. The lowest in this cell needn't be the real surface's form, nor one that it can reach.", "known_errors": "This kind's check against measurements passed for structures, and missed for energies and levels. In r²SCAN+rVV10, 25 bond lengths of adatoms on metals, Si and Ge were off by a mean 1.3% (0.03 Å), and the commonest site was right in all 30 layers, though for I on Ni(100) the lowest structure was a rebuilt one, and not the measured overlayer. It overbound H, O, Cl and I on metals by a mean 12% of the bond to the free atom (0.41 eV in 14 cases, against a mark of 8%), and by 28% in the four with a halogen. On those 14, rev-vdW-DF2 erred by 12% and RPBE by 5%. They take the lowest calculated coverage, which can be below the measured one. In r²SCAN+rVV10, eight changes of a work function, ionisation energy or electron affinity were off by a mean 38% (0.51 eV, against a mark of 25%), and 11 of 12 measured signs were right. The largest error was 87% (2.6 eV), for O on diamond, where the search found a rebuilt layer that the real surface needn't have. Against nine measured enthalpies of reactions among main-group gases, the bare electronic energies were off by a mean 2% (0.16 eV) in r²SCAN+rVV10, 8% in RPBE, 5% in rev-vdW-DF2 and 2% in HSE06. Against four of tungsten's fluorides, which also lack spin–orbit coupling, r²SCAN+rVV10 overbound by a mean 7% (0.9 eV). Removal energies haven't been checked against measurements, and aren't etch rates. They can jump by several eV between coverages, with how well the hole heals. Of about 1,600 whose remaining atoms another calculation also reached, a fifth were over 10% lower with the rest in its lowest known form. RPBE's removal energies can be far below the others'. In one test each on Si, TiN and HfO₂, relaxing the slabs in RPBE at its own volume raised them by 1, 5 and 19% (up to 0.65 eV), which closed under a fifth of that difference. A second search, twice as hard and from another seed, ended over 0.05 eV a cell above or below the first in 3 of 78 plain overlayers, and in 33 of 76 rebuilt layers. Those 33 differed by a median 3% of the mean reaction energy (0.04 eV), and four by over 10%. On the same structures and one k-point, VASP differed from our DFT code by a mean 0.7% in both 173 reaction energies (0.01 eV) and 100 removal energies (0.03 eV).", "doubts": ["Some of these results are doubtful; see the notes after them."], "lowest_structure_in_r²SCAN+rVV10": "The added atoms lie on the surface, and break none of its back bonds.", "reaction_energies_eV (negative is downhill)": [{"reaction": "1/2 N₂(g) → N(surface)", "mean_from_the_starting_surface": {"r²SCAN+rVV10": -1.65, "RPBE": -1.1, "rev-vdW-DF2": -1.57}, "methods_on_its_sign": "they agree", "mean_from_1_to_2_in_the_cell": {"r²SCAN+rVV10": -1.76, "RPBE": -1.18, "rev-vdW-DF2": -1.69}}, {"reaction": "N(g) → N(surface)", "mean_from_the_starting_surface": {"r²SCAN+rVV10": -6.44, "RPBE": -6.16, "rev-vdW-DF2": -6.73}, "methods_on_its_sign": "they agree"}, {"reaction": "NH₃(g) → N(surface) + 3/2 H₂(g)", "mean_from_the_starting_surface": {"r²SCAN+rVV10": -0.65, "RPBE": -0.3, "rev-vdW-DF2": -0.73}, "methods_on_its_sign": "they agree"}], "taking_off_an_atom": {"about": "The energy to take one atom of the surface into the gas, alone or with ligands from within 5 Å. PET-MAD-S ranked up to 12 unlike atoms that have enough within that reach, mostly with only their own and the nearest others, and DFT relaxed what the easiest of those left behind. That had no further search, so each value is an upper bound on its reaction's energy in this cell. A lone atom was taken from a modified site. Bonds and moves are net changes, since a like atom can drop into the hole. Only these products were tried.", "from_this_surface": [{"leaves_as": "Mo(g)", "its_unpaired_electrons_in_r²SCAN+rVV10": 6, "energy_eV": {"r²SCAN+rVV10": 6.88, "RPBE": 6.36, "rev-vdW-DF2": 7.63}, "methods_on_the_sign": "they agree", "bonds_cut": {"Mo–Mo": 6, "Mo–N": 1}, "atoms_tried": 6, "largest_move_of_the_rest_Å": 0.3, "doubts": ["Some of these results are doubtful; see the notes after them."], "notes_on_the_results": {"doubts": ["It's magnetic in r²SCAN+rVV10 (1.6 μB over all atoms) but hardly or not at all in RPBE, so that may be r²SCAN's known excess of magnetism.", "In r²SCAN+rVV10 the program warned of: unconfirmed state.", "In RPBE the program warned of: unconfirmed state.", "In rev-vdW-DF2 the program warned of: unconfirmed state."]}}], "from_the_starting_surface": [{"leaves_as": "Mo(g)", "its_unpaired_electrons_in_r²SCAN+rVV10": 6, "energy_eV": {"r²SCAN+rVV10": 7.0, "RPBE": 6.47, "rev-vdW-DF2": 7.65}, "methods_on_the_sign": "they agree", "bonds_cut": {"Mo–Mo": 5}, "atoms_tried": 3, "largest_move_of_the_rest_Å": 0.06, "doubts": ["Some of these results are doubtful; see the notes after them."], "notes_on_the_results": {"doubts": ["It's magnetic in r²SCAN+rVV10 (1.6 μB over all atoms) but hardly or not at all in RPBE, so that may be r²SCAN's known excess of magnetism.", "In r²SCAN+rVV10 the program warned of: unconfirmed state.", "In RPBE the program warned of: unconfirmed state.", "In rev-vdW-DF2 the program warned of: unconfirmed state."]}}]}, "the_modified_layer": {"about": "All in r²SCAN+rVV10, as means over each group. For the surface's own atoms, two numbers are the values before and after the modification. Bonds are judged by distance. A back bond joins two of the starting surface's atoms, other than H and terminal groups, and counts as broken once it's 25% longer or another atom has gone into it. ICOHP (more negative for a stronger covalent bond, and not a bond energy) and the bond order ICOBI come from our DFT code's own, still provisional projection, and compare only between bonds of the same elements. Bader's charges are left out where their basins are in doubt. Löwdin's depend on the projection, and show only trends.", "added_atoms": [{"atoms": "1 N, bonded to 4 Mo", "height_over_those_Å": 0.92, "Bader_charge_e": -1.36, "Löwdin_charge_e": -0.74, "N–Mo": {"length_Å": 2.074, "range_Å": [2.01, 2.13], "ICOHP_eV": -4.14, "ICOBI": 0.61}}, {"atoms": "1 N, bonded to 3 Mo", "height_over_those_Å": 0.95, "Bader_charge_e": -1.3, "Löwdin_charge_e": -0.69, "N–Mo": {"length_Å": 1.979, "range_Å": [1.94, 2.01], "ICOHP_eV": -5.43, "ICOBI": 0.82}}], "lowest_and_highest_added_atom_over_the_starting_top_Å": [0.45, 0.73], "mean_distance_to_the_nearest_like_added_atom_Å": {"N": 3.64}, "the_surface's_atoms": [{"atoms": "5 Mo, bonded to 1 N of the added atoms", "rise_Å": 0.04, "Bader_charge_e": [-0.03, 0.33], "change_of_Löwdin_charge_e": 0.19, "back_bonds_an_atom": {"before": 6.2, "kept": 6.2, "new": {"Mo": 1.0}}, "kept_back_bonds": {"to": "Mo", "length_Å": [2.685, 2.741], "ICOHP_eV": [-2.28, -1.97], "ICOBI": [0.619, 0.516]}}, {"atoms": "1 Mo, bonded to 2 N of the added atoms", "rise_Å": 0.22, "Bader_charge_e": [-0.16, 0.78], "change_of_Löwdin_charge_e": 0.49, "back_bonds_an_atom": {"before": 5.0, "kept": 5.0, "new": {"Mo": 1.0}}, "kept_back_bonds": {"to": "Mo", "length_Å": [2.645, 2.78], "ICOHP_eV": [-2.58, -1.69], "ICOBI": [0.743, 0.46]}}], "broken_back_bonds_in_the_cell": 0, "the_cell's_net_and_summed_absolute_moments_μB": {"before": [0.0, 1.5], "after": [-0.72, 1.7], "note": "1.2 of that last sum lies on the held atoms at the slab's back, and not in the modified layer."}}, "levels_eV": {"work_function_before_and_after": {"r²SCAN+rVV10": [4.2, 4.26], "RPBE": [3.93, 4.02], "rev-vdW-DF2": [4.35, 4.45]}, "its_change": {"r²SCAN+rVV10": 0.07, "RPBE": 0.08, "rev-vdW-DF2": 0.1}}, "other_structures": {"others_that_r²SCAN+rVV10_relaxed_to_within_0.01_to_0.2_eV_a_cell": 3, "some_with_other_sites_or_bonds (which needn't be the next lowest)": [{"r²SCAN+rVV10_energy_above_this_one_eV_a_cell": 0.14, "added_atoms": "2 N bonded to 3 Mo. Broken bonds of the surface's own: 0."}, {"r²SCAN+rVV10_energy_above_this_one_eV_a_cell": 0.26, "added_atoms": "2 N bonded to 4 Mo. Broken bonds of the surface's own: 0."}, {"r²SCAN+rVV10_energy_above_this_one_eV_a_cell": 0.63, "added_atoms": "1 N bonded to 4 Mo; 1 N bonded to 5 Mo, with at least one of those over 0.6 Å above it. Broken bonds of the surface's own: 1. New ones: 1."}]}, "structure": {"about": "Relaxed in r²SCAN+rVV10, in Cartesian Å, and without its 32 deepest atoms.", "cell": [[10.891, 0.0, 0.0], [0.0, 8.893, 0.0], [0.0, 0.0, 28.0]], "added": ["N 4.74 5.45 11.51", "N 3.24 2.15 11.23"], "others": ["Mo 3.41 4.13 11.01", "Mo 3.58 0.18 10.81", "Mo 0.75 4.51 10.80", "Mo 9.04 4.46 10.80", "Mo 6.36 4.55 10.79", "Mo 9.04 0.00 10.79", "Mo 0.76 8.82 10.78", "Mo 6.37 8.88 10.77", "Mo 4.51 6.61 9.89", "Mo 1.72 2.20 9.75", "Mo 1.81 6.67 9.72", "Mo 9.97 2.23 9.71", "Mo 7.27 2.21 9.70", "Mo 9.97 6.67 9.68", "Mo 7.30 6.70 9.67", "Mo 4.66 2.24 9.65", "Mo 2.77 4.44 8.46", "Mo 2.80 0.00 8.43", "Mo 5.50 8.88 8.42", "Mo 0.05 4.45 8.40", "Mo 0.05 8.88 8.40", "Mo 5.51 4.48 8.40", "Mo 8.22 4.44 8.39", "Mo 8.23 0.01 8.38", "Mo 3.66 6.67 7.17", "Mo 3.65 2.23 7.16", "Mo 0.95 6.67 7.16", "Mo 0.93 2.22 7.15", "Mo 6.37 6.67 7.14", "Mo 9.10 2.22 7.14", "Mo 9.10 6.67 7.13", "Mo 6.39 2.22 7.13"]}, "notes_on_the_results": {"doubts": ["It's magnetic in r²SCAN+rVV10 (1.7 μB over all atoms) but hardly or not at all in RPBE, so that may be r²SCAN's known excess of magnetism.", "In r²SCAN+rVV10 the program warned of: unconfirmed state.", "In RPBE the program warned of: unconfirmed state.", "In rev-vdW-DF2 the program warned of: unconfirmed state.", "Of the starting surface: It's magnetic in r²SCAN+rVV10 (1.5 μB over all atoms) but hardly or not at all in RPBE, so that may be r²SCAN's known excess of magnetism."]}, "run_times": ["r²SCAN+rVV10 relaxation of the starting surface in our DFT code, with other functionals' single points (64 atoms): 2,673 s on 32 vCPUs (AMD EPYC).", "r²SCAN+rVV10 relaxations of a gas in our DFT code, with other functionals' single points, 5 runs (1 to 4 atoms): 29 to 924 s each on 8 vCPUs (AMD EPYC, Intel Xeon).", "relaxations with the treatment undone, on the learned potential PET-MAD-S (1.6): 16 s on 32 vCPUs (AMD EPYC).", "r²SCAN+rVV10 relaxations of the surfaces that products leave behind, in our DFT code, with other functionals' single points, 2 runs (63 to 65 atoms): 2,198 to 6,359 s each on 32 vCPUs (AMD EPYC).", "basin hopping on the learned potentials PET-MAD-XS and PET-MAD-S (1.6), 2 runs (66 atoms): 601 to 675 s each on 16 vCPUs (AMD EPYC).", "r²SCAN+rVV10 relaxations of a coverage's candidates in our DFT code, with other functionals' single points, 2 runs (66 atoms): 8,750 to 27,868 s each on 32 vCPUs (Intel Xeon)."]}